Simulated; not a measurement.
{"material": "Hf0.5Zr0.5O2 with Sr on 3.12% of the cation sites and compensating vacancies on 1.56% of the O sites, stress-free", "series": ["Fluorite oxides with 1 Sr on cation sites and 1 anion vacancy, in a cell of 32 formula units, stress-free: the host changes", "Hf0.5Zr0.5O2 with 1 X on cation sites and 1 anion vacancy, in a cell of 32 formula units, stress-free: the element X changes", "Hf0.5Zr0.5O2 with n Sr on cation sites and n anion vacancies, in a cell of 32 formula units, stress-free: the number n changes"], "method": "Plane-wave PAW DFT in our DFT code, with static nuclei, in a neutral periodic cell of 32 formula units, Zr16Hf15SrO63. Structures were searched with the learned potential PET-MAD, which also proposed the steps, and relaxed on r²SCAN+rVV10's forces at the k-point (¼, ¼, ¼). Values in r²SCAN, PBEsol and LDA are each relaxed again in that functional, on its own lattice, and HSE06's are single points on the r²SCAN+rVV10 structures. Energies, gaps and charges are taken on four k-points that include Γ, after a search for lower electronic states, which also tries spin in the main method, and in the others if the gap is narrow. A gap is between the last filled and the first empty level there, a defect's included. The smooth cutoff is centred at 570 eV, or 510 eV in HSE06. The cell's edges are free and its angles held, but for the monoclinic phase's own. The polar phase's long axis is a, its polar and spacer layers alternate along b, and its polar axis is c. Space groups are those of the pure oxides. Each phase was tested for a plateau by relaxing its atoms further, towards 0.001 eV/Å, and then its cell if they moved, and any fall of over 0.5 meV per formula unit was kept. The cations are in one fixed quasi-random arrangement. Coordinations are Hoppe's effective ones, with their weighted bond lengths. PET-MAD tried each compensating vacancy or guest anion on each site in turn, separately in each stress-free phase. The search for the tetragonal phase leans against forms in which Hf and Zr lose their eighth bond, and of two searches for a sevenfold phase, one that keeps it whole is preferred to one that half collapses. Two cells' levels are lined up by the mean electrostatic potential at their O atoms. There is no vibrational, surface or interface energy.", "known_errors": ["The checks against measurements give mean differences, for r²SCAN+rVV10 unless another method is named. Our marks were set beforehand. A value's is in brackets, and changes between compositions or stresses have to be within 50% of their size, with 80% going the right way.", "The polar phase's lattice constants, against measured ones of HfO2 with Ce, Y or Zr and of ZrO2: 0.6% off on 16 values (mark 1%). This met our marks.", "The HSE06 gap, against a film of Hf0.5Zr0.5O2: 6% too high on 1 value (mark 10%). This met our marks.", "The tetragonal phase's energy over the monoclinic's at 0 K, against the heats of that change in hot HfO2 and ZrO2: 28% too high on 2 values (mark 30%); the change is 98% off. This missed our marks.", "Whether the dopants with which one lab found a high remanent polarisation (Y, La, Sr, Ba, Nd, Sm and Er) favour polar over monoclinic HfO2, at 6.25%, more than those with a low one (Al, Ga, In, Mg, Co and Ni): 42 of 42 pairs go the right way. This met our marks. The order within either group wasn't tested.", "Which way HfO2's phases move with more Y, Sr, Ba, Mg or Ce, against experiment: 5 of 6 go the right way. This met our marks. The wrong one is Mg's.", "Other dopants weren't checked, nor the effects of vacancies or strain.", "VASP's r²SCAN+rVV10 differs by 6% on 23 energies (of 36 meV per formula unit on average).", "In undoped crystals, on 33 energies (of 47 meV per formula unit on average), the differences from the RPA are 6% for r²SCAN+rVV10, 33% for r²SCAN, 13% for PBEsol, 35% for LDA and 50% for HSE06.", "A doped cell's stress-free phases are searched twice, the second time harder. So a lower form may remain.", "Another quasi-random arrangement of the dopants changed 84 energies between phases by 24% on average, and 28 meV per formula unit at most."], "doubts": ["Some of these results are doubtful; see the notes after them."], "energy_over_the_polar_phase_meV_per_formula_unit": {"monoclinic (P2₁/c)": {"r²SCAN+rVV10": -25.2, "r²SCAN": -41.7, "PBEsol": -42.2, "LDA": -29.7, "HSE06": -52.4, "methods_agree_on_the_sign": "yes"}, "antipolar orthorhombic (Pbca)": {"r²SCAN+rVV10": -16.1, "r²SCAN": -13.4, "PBEsol": -13.1, "LDA": -14.4, "HSE06": -10.9, "methods_agree_on_the_sign": "yes"}, "tetragonal (P4₂/nmc)": {"r²SCAN+rVV10": 36.6, "r²SCAN": 34.6, "PBEsol": 30.8, "LDA": 24.7, "HSE06": 35.1, "methods_agree_on_the_sign": "yes"}}, "lowest_of_these": {"r²SCAN+rVV10": "monoclinic", "r²SCAN": "monoclinic", "PBEsol": "monoclinic", "LDA": "monoclinic", "HSE06": "monoclinic"}, "changes": {"from": "Hf0.5Zr0.5O2, stress-free", "the monoclinic (P2₁/c) phase's energy over the polar phase's, in meV per formula unit": {"r²SCAN+rVV10": 13.7, "r²SCAN": 14.0, "PBEsol": 14.2, "LDA": 14.5, "HSE06": 13.2, "methods_agree_on_the_sign": "yes"}, "the antipolar orthorhombic (Pbca) phase's energy over the polar phase's, in meV per formula unit": {"r²SCAN+rVV10": 0.7, "r²SCAN": -0.4, "PBEsol": 0.9, "LDA": 1.5, "HSE06": -0.4, "methods_agree_on_the_sign": "too close to tell"}, "the tetragonal (P4₂/nmc) phase's energy over the polar phase's, in meV per formula unit": {"r²SCAN+rVV10": -17.3, "r²SCAN": -21.8, "PBEsol": -19.7, "LDA": -14.5, "HSE06": -19.1, "methods_agree_on_the_sign": "yes"}, "the polar phase's gap, in eV": {"r²SCAN+rVV10": -0.53, "r²SCAN": -0.49, "PBEsol": -0.44, "LDA": -0.49, "HSE06": -0.56, "methods_agree_on_the_sign": "yes"}, "the polar phase's last filled and first empty levels, in eV": {"HSE06": [0.0, -0.55]}}, "phases": {"polar orthorhombic (Pca2₁)": {"search": "PET-MAD relaxed 91 starts, of which 91 kept this phase, and r²SCAN+rVV10 refined 4.", "r²SCAN+rVV10": {"a_b_c_A": [5.262, 5.046, 5.087], "volume_per_cation_site_A3": 33.77, "by_element": {"Sr": {"coordination": 6.3, "bond_A": 2.44, "bader_charge_e": 1.59}, "Hf": {"coordination": 6.7, "bond_A": 2.129, "bader_charge_e": 2.73}, "Zr": {"coordination": 6.6, "bond_A": 2.143, "bader_charge_e": 2.69}, "O": {"coordination": 3.4, "bond_A": 2.137, "bader_charge_e": -1.36}}, "mean_anion_shifts_from_fluorite_A": {"tetragonal_along_a": 0.347, "polar_along_c": 0.28, "antipolar_along_c": 0.277}, "rms_shift_from_the_pure_phase_A": 0.1}, "r²SCAN": {"a_b_c_A": [5.278, 5.057, 5.103]}, "PBEsol": {"a_b_c_A": [5.253, 5.04, 5.08]}, "LDA": {"a_b_c_A": [5.207, 5.003, 5.038]}, "gap_eV": {"r²SCAN+rVV10": 4.05, "r²SCAN": 4.09, "PBEsol": 3.59, "LDA": 3.56, "HSE06": 5.16}, "lowest_sites_found": [{"what": "anion vacancy", "bonded_sites": ["Hf", "Sr", "Zr"], "nearest_dopant_A": 2.0}]}, "monoclinic (P2₁/c)": {"search": "PET-MAD relaxed 91 starts, of which 91 kept this phase, and r²SCAN+rVV10 refined 6.", "r²SCAN+rVV10": {"a_b_c_A": [5.29, 5.121, 5.22], "angles_deg": [90.0, 90.0, 99.1], "volume_per_cation_site_A3": 34.91, "by_element": {"Sr": {"coordination": 5.7, "bond_A": 2.395, "bader_charge_e": 1.59}, "Hf": {"coordination": 6.6, "bond_A": 2.124, "bader_charge_e": 2.72}, "Zr": {"coordination": 6.6, "bond_A": 2.139, "bader_charge_e": 2.68}, "O": {"coordination": 3.4, "bond_A": 2.135, "bader_charge_e": -1.35}}}, "r²SCAN": {"a_b_c_A": [5.324, 5.145, 5.218], "angles_deg": [90.0, 90.0, 99.3]}, "PBEsol": {"a_b_c_A": [5.297, 5.124, 5.207], "angles_deg": [90.0, 90.0, 99.5]}, "LDA": {"a_b_c_A": [5.241, 5.079, 5.174], "angles_deg": [90.0, 90.0, 99.4]}, "gap_eV": {"r²SCAN+rVV10": 4.24, "r²SCAN": 4.28, "PBEsol": 3.74, "LDA": 3.69, "HSE06": 5.33}, "last_filled_and_first_empty_levels'_shifts_from_the_polar_phase_eV": {"HSE06": [0.03, 0.19]}, "lowest_sites_found": [{"what": "anion vacancy", "bonded_sites": ["Hf", "Sr", "Zr"], "nearest_dopant_A": 2.1}]}, "antipolar orthorhombic (Pbca)": {"search": "PET-MAD relaxed 91 starts, of which 91 kept this phase, and r²SCAN+rVV10 refined 7.", "r²SCAN+rVV10": {"a_b_c_A": [5.255, 5.018, 5.094], "volume_per_cation_site_A3": 33.58, "by_element": {"Sr": {"coordination": 6.3, "bond_A": 2.454, "bader_charge_e": 1.6}, "Hf": {"coordination": 6.7, "bond_A": 2.128, "bader_charge_e": 2.73}, "Zr": {"coordination": 6.7, "bond_A": 2.146, "bader_charge_e": 2.69}, "O": {"coordination": 3.4, "bond_A": 2.137, "bader_charge_e": -1.36}}}, "r²SCAN": {"a_b_c_A": [5.266, 5.033, 5.11]}, "PBEsol": {"a_b_c_A": [5.246, 5.013, 5.087]}, "LDA": {"a_b_c_A": [5.206, 4.973, 5.043]}, "gap_eV": {"r²SCAN+rVV10": 4.47, "r²SCAN": 4.45, "PBEsol": 3.91, "LDA": 3.89, "HSE06": 5.6}, "last_filled_and_first_empty_levels'_shifts_from_the_polar_phase_eV": {"HSE06": [-0.11, 0.33]}, "lowest_sites_found": [{"what": "anion vacancy", "bonded_sites": ["Hf", "Hf", "Sr"], "nearest_dopant_A": 2.0}]}, "tetragonal (P4₂/nmc)": {"search": "PET-MAD relaxed 99 starts, of which 99 kept this phase, and r²SCAN+rVV10 refined 18.", "r²SCAN+rVV10": {"a_b_c_A": [5.193, 5.1, 5.09], "volume_per_cation_site_A3": 33.7, "by_element": {"Sr": {"coordination": 7.0, "bond_A": 2.476, "bader_charge_e": 1.6}, "Hf": {"coordination": 6.5, "bond_A": 2.126, "bader_charge_e": 2.73}, "Zr": {"coordination": 6.6, "bond_A": 2.148, "bader_charge_e": 2.69}, "O": {"coordination": 3.3, "bond_A": 2.141, "bader_charge_e": -1.36}}, "rms_shift_from_the_pure_phase_A": 0.27, "share_of_Hf_and_Zr_with_eight_bonds_of_those_that_vacancies_allow": 0.52}, "r²SCAN": {"a_b_c_A": [5.214, 5.11, 5.109]}, "PBEsol": {"a_b_c_A": [5.18, 5.093, 5.09]}, "LDA": {"a_b_c_A": [5.109, 5.036, 5.037]}, "gap_eV": {"r²SCAN+rVV10": 4.5, "r²SCAN": 4.47, "PBEsol": 3.92, "LDA": 3.99, "HSE06": 5.64}, "last_filled_and_first_empty_levels'_shifts_from_the_polar_phase_eV": {"HSE06": [-0.02, 0.46]}, "lowest_sites_found": [{"what": "anion vacancy", "bonded_sites": ["Hf", "Hf", "Sr", "Zr"], "nearest_dopant_A": 2.1}]}, "non-polar orthorhombic (Pbcn)": {"search": "PET-MAD relaxed 123 starts, of which 95 kept this phase, and r²SCAN+rVV10 refined 7.", "not_found": "In r²SCAN+rVV10 it relaxed to a structure nearer to the polar phase. It ended 0.11 Å rms from the pure polar phase, with 0 atoms over 0.7 Å from its sites, and 7% of the way to the antipolar phase. That end lies at +0.0 meV per formula unit from the polar phase."}}, "r²SCAN+rVV10_structure_of_the_polar_phase": {"cell_A": [[10.523, 0.0, 0.0], [0.0, 10.092, 0.0], [0.0, 0.0, 10.174]], "fractional_positions": {"Sr": "0.0000 0.9883 0.9982", "Hf": "0.0184 0.0107 0.4989; 0.9854 0.2423 0.7501; 0.0188 0.5047 0.4975; 0.9853 0.7397 0.2570; 0.2670 0.2412 0.4996; 0.2710 0.7440 0.5009; 0.4825 0.2429 0.2497; 0.4844 0.2419 0.7499; 0.5117 0.5055 0.0015; 0.5172 0.5083 0.5022; 0.4834 0.7419 0.2522; 0.7364 0.0136 0.7462; 0.7653 0.2447 0.9999; 0.7690 0.2418 0.4994; 0.7479 0.7375 0.0122", "Zr": "0.9868 0.2409 0.2468; 0.0151 0.5149 0.0020; 0.9905 0.7342 0.7310; 0.2335 0.0102 0.2514; 0.2348 0.0115 0.7499; 0.2611 0.2393 0.9982; 0.2357 0.5100 0.2491; 0.2360 0.5069 0.7515; 0.2698 0.7440 0.0000; 0.5167 0.0118 0.9999; 0.5179 0.0119 0.4986; 0.4866 0.7429 0.7497; 0.7370 0.0145 0.2459; 0.7344 0.5058 0.2544; 0.7358 0.5078 0.7537; 0.7645 0.7445 0.5023", "O": "0.1357 0.1479 0.1296; 0.1184 0.1470 0.3772; 0.1328 0.1457 0.6218; 0.1241 0.1584 0.8678; 0.0661 0.4152 0.1798; 0.1840 0.4093 0.4301; 0.0674 0.4121 0.6782; 0.1847 0.4176 0.9345; 0.1326 0.6514 0.1257; 0.1185 0.6445 0.3768; 0.1369 0.6442 0.6215; 0.1118 0.6504 0.8731; 0.0734 0.9063 0.2114; 0.1892 0.9152 0.4457; 0.0621 0.9144 0.6895; 0.1965 0.9045 0.9224; 0.3855 0.1067 0.1240; 0.3688 0.1088 0.3753; 0.3857 0.1088 0.6243; 0.3694 0.1059 0.8741; 0.3177 0.3416 0.1815; 0.4341 0.3422 0.4308; 0.3175 0.3407 0.6793; 0.4326 0.3413 0.9270; 0.3851 0.6055 0.1269; 0.3681 0.6077 0.3761; 0.3860 0.6062 0.6249; 0.3664 0.6073 0.8757; 0.3232 0.8425 0.1803; 0.4363 0.8425 0.4286; 0.3200 0.8405 0.6792; 0.4455 0.8394 0.9315; 0.6305 0.1484 0.1235; 0.6193 0.1472 0.3728; 0.6348 0.1485 0.6236; 0.6149 0.1442 0.8739; 0.5659 0.4089 0.1797; 0.6828 0.4097 0.4324; 0.5682 0.4120 0.6832; 0.6832 0.4150 0.9329; 0.6284 0.6419 0.1321; 0.6149 0.6459 0.3800; 0.6368 0.6440 0.6301; 0.6127 0.6429 0.8809; 0.5768 0.9041 0.1744; 0.6865 0.9117 0.4272; 0.5707 0.9117 0.6789; 0.7066 0.9126 0.9280; 0.8726 0.1199 0.1295; 0.8706 0.1046 0.3762; 0.8852 0.1072 0.6226; 0.8573 0.1244 0.8653; 0.8190 0.3486 0.1756; 0.9322 0.3421 0.4270; 0.8168 0.3435 0.6749; 0.9282 0.3567 0.9206; 0.8788 0.6102 0.1255; 0.8664 0.6076 0.3769; 0.8851 0.6008 0.6238; 0.8677 0.6466 0.8785; 0.8312 0.8499 0.1639; 0.9363 0.8370 0.4383; 0.8213 0.8431 0.6826"}}, "notes_on_the_results": {"doubts": ["The cell that is listed as tetragonal is so only on average. It has distorted with the cell's own period, and only 52% of the Hf and Zr that could have eight bonds keep them. An undistorted tetragonal phase would lie higher."]}, "run_times": ["one phase's search with PET-MAD, and its r²SCAN+rVV10 relaxations in our DFT code, 5 runs (95 atoms): 459 to 1,059 s each on 4 vCPUs (AMD EPYC).", "one phase's search with PET-MAD, and its r²SCAN+rVV10 relaxations in our DFT code, 5 runs (95 atoms): 551 to 1,806 s each on 8 vCPUs (AMD EPYC).", "tighter r²SCAN+rVV10 relaxations of the phases in our DFT code, 5 runs (95 atoms): 55 to 219 s each on 8 vCPUs (AMD EPYC, Intel Xeon).", "r²SCAN+rVV10 single points in our DFT code, with a search for lower electronic states and Bader charges (95 atoms): 901 s on 16 vCPUs (AMD EPYC).", "the phases, bands and saddle relaxed again in r²SCAN, in our DFT code, with steps from PET-MAD (95 atoms): 4,603 s on 8 vCPUs (Intel Xeon).", "tighter r²SCAN relaxations of the phases in our DFT code (95 atoms): 297 s on 8 vCPUs (AMD EPYC).", "r²SCAN single points in our DFT code, with a search for lower electronic states (95 atoms): 343 s on 16 vCPUs (AMD EPYC).", "the phases, bands and saddle relaxed again in PBEsol, in our DFT code, with steps from PET-MAD (95 atoms): 1,404 s on 8 vCPUs (Intel Xeon).", "tighter PBEsol relaxations of the phases in our DFT code (95 atoms): 378 s on 8 vCPUs (AMD EPYC 9755).", "PBEsol single points in our DFT code, with a search for lower electronic states (95 atoms): 291 s on 16 vCPUs (Intel Xeon).", "the phases, bands and saddle relaxed again in LDA, in our DFT code, with steps from PET-MAD (95 atoms): 1,381 s on 8 vCPUs (AMD EPYC).", "tighter LDA relaxations of the phases in our DFT code (95 atoms): 144 s on 8 vCPUs (AMD EPYC).", "LDA single points in our DFT code, with a search for lower electronic states (95 atoms): 160 s on 16 vCPUs (AMD EPYC 9755).", "HSE06 single points in our DFT code, with a search for lower electronic states (95 atoms): 66 s on one H100."]}